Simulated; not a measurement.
{"formula": "TiTaMn4", "space_group": "F-43m", "property": "magnetic moments under pressure", "method": {"name": "r²SCAN, from cells of slightly less and more volume with the shape and atoms relaxed, at 0 K", "program": "dft", "known_error": "In our tests of r²SCAN on three strongly magnetic metals, the net moment's fall with pressure was within 12% of the measured one in two of them, but three times too small in YFe₂, and in 29 crystals whose d ln m/d ln V was 1 or more, another meta-GGA found no magnetic order in half, and typically differed by a factor of two in the rest."}, "notes": ["r²SCAN can give V, Cr or Mn moments that are too large, or that the real metal lacks, and may then make it far too soft. In one test, on ten metals in which a third or more of the atoms were of those elements and had at least 1 μB, three bulk moduli were 24 to 43% below the measured ones, and the rest within 18%.", "The values leave out spin–orbit coupling.", "The remaining notes are on the crystal's structure and ground state.", "r²SCAN can give a metal moments that are too large, or that the real one lacks, and can choose the wrong order."], "caution": "The crystal's structure or ground state is in some doubt; see the notes after the results.", "values": {"log_moment_slope_with_log_volume": 2.77, "hydrostatic_bulk_modulus_GPa": 129}, "structure": {"cell": {"a": 6.881}, "sites": [["Ti", "4a", 0, 0, 0], ["Ta", "4c", 0.25, 0.25, 0.25], ["Mn", "16e", 0.6254, 0.6254, 0.6254]], "relaxed_in": "r²SCAN", "starting_structure": "a calculated one from the Alexandria database"}, "ground_state": {"method": "r²SCAN", "program": "dft", "energy_above_hull_meV_per_atom": 46, "magnetic_order": "antiferromagnetic"}, "notes_on_the_results": {"notes": ["With 2% less and more volume (steps of 0.02 in ln V), and the shape and atoms relaxed, in the same magnetic order, the pressure changes by +2.80 and −2.37 GPa, which is a bulk modulus of 129 GPa.", "The integral of the spin density's size, which is 1.72 μB per atom, changes by −5.41% when squeezed and by +5.67% when stretched, so d ln m/d ln V is 2.77.", "The remaining notes are on the crystal's structure and ground state.", "In its magnetic order, a distortion strains the crystal by up to 1.0% and shifts atoms by up to 0.03 Å, which is averaged out in the structure that is given."]}, "run_times": {"this_property": ["r²SCAN relaxation in a fixed cell, 5 runs (12 atoms, 490 k-points, spin-polarised): from 21 s (1 step) to 82 s (3 steps) on 16 vCPUs, summing to 3.9 min."]}}